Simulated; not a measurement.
{"formula": "ScTaGe", "space_group": "I4/mmm", "property": "relaxed structure and formation energy", "method": {"name": "r²SCAN", "program": "dft", "known_error": "On alloys and other crystals with few anions or none in our tests, it missed measured formation enthalpies by 0.05 eV per atom and volumes by 1.5% on average. Its competing phases and elements may have used any of our builds. Put on one zero, their energies agreed within 0.13 meV per atom in nine of ten, but about one magnetic run in fifty ended in another state."}, "notes": ["A learned potential took the relaxation's first steps, and DFT finished it. No distortion of lower symmetry was looked for, except any that an order of spins or orbitals brings, so the crystal may be unstable against one.", "The values with spin–orbit coupling rest on a further run, with no atom moved and the spins started along c. All the others leave it out.", "The hull is built from a list of measured and predicted phases of these elements, in the same method. Most of those were relaxed by a learned potential and then loosely by DFT, which in a few left the potential's cell as it was.", "In our tests the cohesive energies of 22 transition metals missed by 0.4 eV per atom on average, and a compound carries its elements' errors in proportion.", "The states at the Fermi level are averaged over about 0.1 eV.", "The formation energy is relative to hcp Sc (ferromagnetic in r²SCAN, unlike the real metal; the moments lower that metal by about 40 meV per Sc atom), bcc Ta and diamond Ge."], "caution": "Some of these results are doubtful; see the notes after them.", "structure": {"cell": {"a": 3.902, "c": 14.898}, "sites": [["Sc", "4e", 0, 0, 0.1744], ["Ta", "4c", 0, 0.5, 0], ["Ge", "4e", 0, 0, 0.3661]], "relaxed_in": "r²SCAN", "before_relaxation": {"source": "a calculated one from the Alexandria database", "space_group": "I4/mmm", "cell": {"a": 3.923, "c": 14.897}, "sites": [["Sc", "4e", 0, 0, 0.174], ["Ta", "4c", 0, 0.5, 0], ["Ge", "4e", 0, 0, 0.3651]]}}, "values": {"formation_energy_eV_per_atom": -0.644, "energy_above_hull_meV_per_atom": 23, "cohesive_energy_eV_per_atom": 5.93, "band_gap_eV": 0.0, "states_at_fermi_level_per_eV_per_atom": 0.67, "unenhanced_sommerfeld_coefficient_mJ_per_K2_per_mol_of_atoms": 1.59, "density_g_per_cm3": 8.74, "volume_Å3_per_atom": 18.91, "magnetic_order": "antiferromagnetic", "kind_of_order_is_decided_in_this_method": false, "net_moment_μB_per_formula_unit": 0.0, "formation_energy_with_spin_orbit_eV_per_atom": -0.643, "band_gap_with_spin_orbit_eV": 0.0, "states_at_fermi_level_with_spin_orbit_per_eV_per_atom": 0.68, "dimensions_of_bonding": 3, "is_polar": false, "nearest_neighbours_Å": {"Ta–Ta": 2.76, "Ta–Ge": 2.79, "Sc–Ge": 2.82}, "neighbours": {"Sc": "5 Ge (4 at 2.82 and 1 at 2.86 Å), 4 Ta at 3.25 Å and 4 Sc at 3.56 Å", "Ta": "4 Ta at 2.76 Å, 4 Ge at 2.79 Å and 4 Sc at 3.25 Å [distorted cuboctahedron]", "Ge": "4 Ta at 2.79 Å and 5 Sc (4 at 2.82 and 1 at 2.86 Å)"}, "shortest_distances_of_other_pairs_Å": {"Ge–Ge": 3.9}, "lowest_mixture_of_other_formulas": [{"formula": "Sc5Ge3", "space_group": "P6_3/mcm", "share_of_atoms": 0.494, "formation_energy_eV_per_atom": -0.919, "structure_is_from": "the Materials Project"}, {"formula": "Ta3Ge", "space_group": "P4_2/n", "share_of_atoms": 0.395, "formation_energy_eV_per_atom": -0.329, "structure_is_from": "the Materials Project"}, {"formula": "Sc2Ta3Ge4", "space_group": "P2_1/c", "share_of_atoms": 0.111, "formation_energy_eV_per_atom": -0.685, "structure_is_from": "Alexandria"}], "energy_above_that_mixture_meV_per_atom": 16}, "notes_on_the_results": {"notes": ["The crystal lies 23 meV per atom above another structure of this formula, one from OQMD in space group P4/nmm. That structure has a formation energy of −0.667 eV per atom and 19.0 Å³ per atom, and is listed with 6 atoms in its primitive cell. On its own mesh of k-points, that structure's gap is zero in r²SCAN.", "The magnetic order is undecided, since the lowest states are too close to rank with confidence. DFT often gives a metal weak moments that the real one lacks, so this one's may not be real."]}, "run_times": {"relaxation_and_ground_state": ["The learned potential PET-MAD, first guess at the structure, which DFT may not use (6 atoms): 13 s on 4 vCPUs (AMD EPYC).", "r²SCAN single point, 13 runs: from 7 s (6 atoms, 72 k-points, spin-polarised) to 85 s (12 atoms, 196 k-points, spin-polarised, light settings) on 4 vCPUs, summing to 5.7 min.", "r²SCAN single point, 5 runs (12 atoms, spin-polarised): from 12 s to 31 s (both of those: 200 k-points, light settings) on 16 vCPUs, summing to 1.9 min.", "r²SCAN relaxation (6 atoms, 400 k-points, spin-polarised, 5 steps): 11 s on 16 vCPUs (AMD EPYC).", "r²SCAN relaxation (6 atoms, 400 k-points, 4 steps): 12 s on 4 vCPUs (AMD EPYC).", "r²SCAN single point with band energies (12 atoms, 392 k-points, bands at 111 k-points, spin-polarised): 23 s on 16 vCPUs (AMD EPYC).", "r²SCAN single point with density of states (12 atoms, 98 k-points, 784-point k-mesh for the density of states, spin-polarised): 16 s on 16 vCPUs (AMD EPYC).", "r²SCAN+SOC single point with density of states (12 atoms, 98 k-points, 784-point k-mesh for the density of states): 54 s on 16 vCPUs (Intel Xeon).", "Together these used 82 vCPU-minutes."]}}